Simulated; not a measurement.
{"formula": "Na3AgH4", "space_group": "Pmn2_1", "property": "relaxed structure and formation energy", "method": {"name": "r²SCAN", "program": "dft", "known_error": "On compounds other than oxides and halides in our tests, it missed measured formation enthalpies by 0.06 eV per atom and volumes by 1.6% on average. Its competing phases and elements may have used any of our builds. Put on one zero, their energies agreed within 0.13 meV per atom in nine of ten, but about one magnetic run in fifty ended in another state."}, "notes": ["A learned potential took the relaxation's first steps, and DFT finished it. No distortion of lower symmetry was looked for, except any that an order of spins or orbitals brings, so the crystal may be unstable against one.", "The hull is built from a list of measured and predicted phases of these elements, in the same method. Most of those were relaxed by a learned potential and then loosely by DFT, which in a few left the potential's cell as it was.", "In our tests the cohesive energies of 22 transition metals missed by 0.4 eV per atom on average, and a compound carries its elements' errors in proportion.", "The formation energy leaves out zero-point energy, which matters with so much hydrogen.", "A label such as Na1 counts that element's sites, in the structure's order.", "The formation energy is relative to bcc Na, fcc Ag and H₂ molecules.", "Our list of phases has no other structure of this formula, so none was compared.", "The gap in r²SCAN is typically 20 to 30% too narrow, by our tests."], "values": {"formation_energy_eV_per_atom": -0.174, "energy_above_hull_meV_per_atom": 42, "cohesive_energy_eV_per_atom": 2.1, "band_gap_eV": 2.96, "gap_is_direct": true, "least_direct_gap_eV": 2.96, "density_g_per_cm3": 2.52, "volume_Å3_per_atom": 14.93, "magnetic_order": "none", "dimensions_of_bonding": 3, "is_polar": true, "nearest_neighbours_Å": {"Ag–H": 1.83, "Na–H": 2.17}, "neighbours": {"Na1": "4 H (1 at 2.20, 1 at 2.30 and 2 at 2.32 Å) [NaH₄ tetrahedron, angles 105 to 114°]", "Na2": "4 H at 2.17 to 2.28 Å [NaH₄ tetrahedron, angles 105 to 119°]", "Ag": "4 H (3 at 1.83 and 1 at 1.84 Å) [AgH₄ tetrahedron, angles 106 to 117°]", "H1": "1 Ag at 1.84 Å and 3 Na (2 at 2.24 and 1 at 2.30 Å)", "H2": "1 Ag at 1.83 Å and 3 Na (2 at 2.17 and 1 at 2.20 Å)", "H3": "1 Ag at 1.83 Å and 3 Na (1 at 2.26, 1 at 2.28 and 1 at 2.32 Å)"}, "shortest_distances_of_other_pairs_Å": {"Na–Na": 3.29, "Na–Ag": 3.37}, "lowest_mixture_of_other_formulas": [{"formula": "NaH", "space_group": "Fm-3m", "share_of_atoms": 0.75, "formation_energy_eV_per_atom": -0.288, "structure_is_from": "the Materials Project"}, {"formula": "Ag", "share_of_atoms": 0.125}, {"formula": "H2", "share_of_atoms": 0.125}], "energy_above_that_mixture_meV_per_atom": 42}, "structure": {"cell": {"a": 7.009, "b": 6.101, "c": 5.585}, "sites": [["Na", "2a", 0, 0.1267, 0], ["Na", "4b", 0.2453, 0.3253, 0.4985], ["Ag", "2a", 0, 0.8136, 0.4972], ["H", "2a", 0, 0.1043, 0.5884], ["H", "2a", 0, 0.8023, 0.1703], ["H", "4b", 0.2228, 0.684, 0.5931]], "relaxed_in": "r²SCAN", "before_relaxation": {"source": "a calculated one from the Alexandria database", "space_group": "Pmn2_1", "cell": {"a": 7.005, "b": 6.088, "c": 5.607}, "sites": [["Na", "2a", 0, 0.1305, 0], ["Na", "4b", 0.2459, 0.3245, 0.4974], ["Ag", "2a", 0, 0.8136, 0.4988], ["H", "2a", 0, 0.1063, 0.5923], ["H", "2a", 0, 0.8045, 0.1708], ["H", "4b", 0.2246, 0.6821, 0.5949]]}}, "notes_on_the_results": {"notes": ["Through its 4 H, each Na shares corners with 8 Na (Na–H–Na 98 to 112°) and 4 Ag. Through its 4 H, Ag shares corners with 12 Na.", "No moments survive from a start with parallel spins.", "The band gap is direct, at Γ. The conduction bands are as low at a point near k = (0, 0.14, 0), to within 0.01 eV. Here k is in the reciprocal axes of the conventional cell."]}, "run_times": {"relaxation_and_ground_state": ["The learned potential PET-MAD, first guess at the structure, which DFT may not use (16 atoms): 17 s on 4 vCPUs (AMD EPYC).", "r²SCAN single point, 2 runs (16 atoms): 19 s (160 k-points) and 28 s (48 k-points, spin-polarised) on 4 vCPUs (Intel Xeon).", "r²SCAN relaxation (16 atoms, 48 k-points, 6 steps): 27 s on 4 vCPUs (Intel Xeon).", "r²SCAN single point with band energies (16 atoms, 48 k-points, bands at 72 k-points): 10 s on 16 vCPUs (Intel Xeon).", "r²SCAN single point with band energies, 3 runs (16 atoms, 48 k-points): from 12 s (bands at 4 k-points) to 18 s (bands at 7 k-points) on 4 vCPUs (Intel Xeon), summing to 47 s.", "Together these used 12 vCPU-minutes."]}}